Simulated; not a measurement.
{"formula": "CuHg(SeO3)2", "space_group": "P2_1/c", "property": "relaxed structure and ground state", "method": {"name": "r²SCAN", "program": "VASP 6.6.1", "in_general": "The crystal is relaxed with density functional theory in VASP, a plane-wave PAW code, using r²SCAN, a meta-GGA functional, with spin. DFT starts from a learned potential's guess (PET-MAD or PET-OMat) where that lies near the starting structure, and from the starting structure too where the guess goes far. A few collinear magnetic orders are tried wherever a moment survives, and the relaxation keeps the starting symmetry unless such an order lowers it. All this is at 0 K, for perfectly ordered crystals, without zero-point energy, spin–orbit coupling, a Hubbard U or long-range dispersion forces. VASP gives the energies, forces and stresses, and our own optimiser moves the atoms and the cell, with the stress corrected for the finite cutoff.", "caveats": ["r²SCAN binds monovalent Cu in oxides too weakly against divalent Cu and the metal, by about 0.1 eV for each Cu atom in our test against measurement. So it makes Cu₂O unstable against CuO and Cu, though the real one is stable."]}, "notes": ["r²SCAN binds monovalent Cu in oxides too weakly against divalent Cu and the metal, by about 0.1 eV for each Cu atom in our test against measurement. So it makes Cu₂O unstable against CuO and Cu, though the real one is stable."], "values": {"volume_Å3_per_atom": 14.82, "density_g_per_cm3": 5.81, "formation_energy_eV_per_atom": -0.752, "cohesive_energy_eV_per_atom": 3.38, "band_gap_eV": 1.71, "least_direct_gap_eV": 1.71, "magnetic_order": "antiferromagnetic", "net_spin_moment_μB_per_formula_unit": 0.0, "largest_atomic_spin_moment_μB": 0.67}, "structure": {"cell": {"a": 7.562, "b": 10.492, "c": 7.495, "beta": 94.67}, "sites": [["Cu", "4e", 0.1834, 0.0842, 0.4791], ["Hg", "4e", 0.2404, 0.0583, 0.0108], ["Se", "4e", 0.0677, 0.7189, 0.7452], ["Se", "4e", 0.4487, 0.605, 0.1872], ["O", "4e", 0.0381, 0.6218, 0.9227], ["O", "4e", 0.0456, 0.6129, 0.5695], ["O", "4e", 0.1357, 0.2084, 0.2845], ["O", "4e", 0.2888, 0.011, 0.703], ["O", "4e", 0.367, 0.0132, 0.3426], ["O", "4e", 0.4911, 0.6356, 0.4103]], "relaxed_in": "r²SCAN", "starting_structure": "a measured one from the Crystallography Open Database", "before_relaxation": {"space_group": "P2_1/c", "cell": {"a": 7.583, "b": 10.367, "c": 7.413, "beta": 95.01}, "sites": [["Cu", "4e", 0.1831, 0.082, 0.4806], ["Hg", "4e", 0.2398, 0.055, 0.0091], ["Se", "4e", 0.0682, 0.7185, 0.7444], ["Se", "4e", 0.4515, 0.6086, 0.1905], ["O", "4e", 0.0391, 0.6163, 0.9184], ["O", "4e", 0.0493, 0.6152, 0.5646], ["O", "4e", 0.1355, 0.2121, 0.2869], ["O", "4e", 0.293, 0.0078, 0.7077], ["O", "4e", 0.3685, 0.0153, 0.3411], ["O", "4e", 0.4971, 0.6423, 0.4134]]}}, "measured": ["Measured at an unlisted temperature: a = 7.583 Å, b = 10.367 Å, c = 7.413 Å and β = 95.01° (Cao et al., Dalton Transactions, 2015; COD 7035128). The relaxed volume is 2.1% larger. In the measured cell, the relaxed fractional coordinates put every atom within 0.09 Å of its measured place."], "notes_on_the_results": {"notes": ["Relaxed CuHg(SeO₃)₂: space group P2_1/c, 40 atoms in the primitive cell, 14.82 Å³ per atom, 5.81 g/cm³", "Neighbours: Cu has 5 O (4 at 1.92 to 1.97 and 1 at 2.45 Å). Hg has 6 O at 2.22 to 2.75 Å [1 more O at 2.92 Å]. Se1 and Se2 have 3 O at 1.70 to 1.73 Å [SeO₃ trigonal pyramid]. O1 has 1 Se at 1.70 Å and 2 Cu at 1.92 and 2.45 Å. O2 has 1 Se at 1.72 Å and 2 Hg at 2.27 and 2.39 Å. O3 and O5 have 1 Se at 1.71 to 1.72 Å, 1 Cu at 1.94 to 1.97 Å (Se–O–Cu 118 to 120°) and 1 Hg at 2.63 to 2.75 Å. O4 has 1 Se at 1.73 Å, 1 Cu at 1.96 Å (Se–O–Cu 117°) and 1 Hg at 2.42 Å. O6 has 1 Se at 1.71 Å and 1 Hg at 2.22 Å (Se–O–Hg 107°). The shortest Cu–Cu distance is 3.32 Å, Cu–Hg 3.58 Å and Hg–Hg 3.83 Å.", "Formation energy: −0.752 eV per atom, from fcc Cu (space group Fm-3m), solid Hg (space group R-3m), trigonal Se (space group P3_121) and O₂ molecules.", "Magnetism: antiferromagnetic, with no net moment. Spins are opposed in all of the Cu–Cu pairs at 3.32 Å. The spins form alternating (100) layers, 2.8 to 4.8 Å apart. The moments within atomic spheres, whose radii are about 0.4 of each atom's shortest bond and so grow with it, are Cu ±0.67, O1 ±0.07, O3 ±0.07, O4 ±0.05, O5 ±0.07 μB.", "This is the lowest state found from 14 collinear starts. On the structure relaxed from parallel spins, rougher runs with fewer k-points give the states these energies in meV per Cu, by the share of Cu–Cu pairs that are opposed: all at 3.32 Å, all at 5.09 Å and half at 5.11 Å, −1.7; this order (all at 3.32 Å, all at 5.09 Å and none at 5.11 Å), −0.7; none at 3.32 Å, none at 5.09 Å and half at 5.11 Å, −0.6; none at 3.32 Å, all at 5.09 Å and half at 5.11 Å, −0.1; parallel, 0. With the full k-points, and relaxed only where that promised a gain, this state lies 0.7 meV per Cu below parallel spins. Relaxing this order promised next to no gain, so its structure is the one to which the parallel start relaxed. The order that is lowest in the list ends 0.6 meV per Cu above this one. The list leaves out further states, from +0.1 up.", "Band gap (r²SCAN): 1.71 eV, direct, at the zone-boundary point k = (0.5, 0.5, 0). Here k is in the reciprocal axes of the conventional cell."]}, "run_times": {"this_calculation": ["The learned potential PET-MAD, first guess at the structure, which DFT may not use (40 atoms): 31 s on 4 vCPUs (AMD EPYC).", "VASP, r²SCAN single point, 19 runs (spin-polarised): from 6.5 min (40 atoms, 8 k-points, light settings) to 47 min (80 atoms, 4 k-points, light settings) on 16 vCPUs, summing to 7.9 h.", "VASP, r²SCAN single point (40 atoms, 8 k-points, light settings): 15 min on 4 vCPUs (AMD EPYC).", "VASP, r²SCAN single point, 2 runs (80 atoms, 16 k-points, spin-polarised): 85 to 88 min each on 32 vCPUs (AMD EPYC).", "The learned potential PET-OMat, finite-difference Hessian to precondition DFT's relaxation (40 atoms): 13 s on 4 vCPUs (Intel Xeon).", "VASP, r²SCAN relaxation (40 atoms, 8 k-points, spin-polarised, 5 steps): 44 min on 16 vCPUs (AMD EPYC).", "VASP, r²SCAN single point with band energies (40 atoms, 32 k-points, bands at 92 k-points, spin-polarised): 61 min on 32 vCPUs (AMD EPYC).", "Together these used 263 vCPU-hours."]}}